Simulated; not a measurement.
{"title": "an adsorbed WO₂Cl taking Cl from the terrace, and leaving as WO₂Cl₂, on W(110) with 4 Cl on the cell's terrace", "sort": "a metal adatom's uptake of a ligand, and its desorption", "process": "chemical etching, by neutral molecules or atoms in a vacuum, with no ions, light or solvent", "equation": "*WO₂Cl + *Cl → WO₂Cl₂(g)", "notation": "A star marks an atom or group that is bound to the metal, and (g) one molecule in the gas. The adatom is written with every ligand that touches it, whether or not that also touches the terrace.", "surface": "W(110), with one W adatom as *WO₂Cl, and 4 further Cl on the terrace in each cell (3.5 per nm²). A learned potential relaxed 240 arrangements, and DFT 3 of the lowest that have just those ligands on the adatom, a further Cl near it and a whole terrace. The lowest that kept those ligands and the terrace in DFT began the search for paths. But the energies count from a form that r²SCAN+rVV10 puts about 0.07 eV lower. It came from a later check, which compared the minima that DFT had already met with any new ones that a learned potential proposed and DFT relaxed, with the further Cl at any distance. Another may be lower still.", "series": [{"series": "A metal's adatom takes a ligand from the terrace and desorbs (the element that it takes: Cl; the atoms of that element that it already has: 1; its other ligands, which are O atoms: 2; the atoms of that element on the cell's terrace: 4)", "what_changes": "the metal and its face", "here": "W on W(110)"}, {"series": "A metal's adatom takes a ligand from the terrace and desorbs (the metal and its face: W on W(110); the atoms of that element that it already has: 1; its other ligands, which are O atoms: 2; the atoms of that element on the cell's terrace: 4)", "what_changes": "the element that it takes", "here": "Cl"}, {"series": "A metal's adatom takes a ligand from the terrace and desorbs (the metal and its face: W on W(110); the element that it takes: Cl; its other ligands, which are O atoms: 2; the atoms of that element on the cell's terrace: 4)", "what_changes": "the atoms of that element that it already has", "here": 1}, {"series": "A metal's adatom takes a ligand from the terrace and desorbs (the metal and its face: W on W(110); the element that it takes: Cl; the atoms of that element that it already has: 1; the atoms of that element on the cell's terrace: 4)", "what_changes": "its other ligands, which are O atoms", "here": 2}, {"series": "A metal's adatom takes a ligand from the terrace and desorbs (the metal and its face: W on W(110); the element that it takes: Cl; the atoms of that element that it already has: 1; its other ligands, which are O atoms: 2)", "what_changes": "the atoms of that element on the cell's terrace", "here": 4}], "method": {"slab": "The slab was cut from the bulk crystal, with 4 atomic layers. The lowest 2 are held at the bulk's places. For this record DFT relaxed all but the 32 held atoms of the slab's 72 (W₆₅O₂Cl₅), in a periodic cell of 10.95 by 10.95 Å at 109° (1.13 nm²) that is 22.5 Å high.", "dft": "Plane-wave PAW DFT, with a cutoff of 540 eV (around which the plane waves fade out), a 3×3 mesh of k-points centred on Γ, Gaussian smearing of 0.2 eV and a dipole correction. Each gas is one molecule in a box, at the same cutoff. Structures were converged on r²SCAN+rVV10's own forces, to 0.03 eV/Å unless a doubt says otherwise, by our optimiser, in which a learned potential only chooses the next point. Each energy is then a single point with a search for lower electronic states, magnetic ones included. The values in rev-vdW-DF2 and RPBE are such single points on r²SCAN+rVV10's structures, and not those methods' own minima or saddles. RPBE has no dispersion term, so can put a state that dispersion binds, as it does a large adsorbed molecule, far too high. The values on a finer k-mesh are single points on the same structures.", "search": "Paths were searched with the potential PET-MAD (PET-MAD-S 1.6, learned from r²SCAN without spin), with D3(BJ) added. From 4 choices of reacting atoms it relaxed 412 poses with the bonds half made, tried to climb from 56 of them to saddles, and drove the bonds from 40 other starts, and found 47 paths, repeats included. The choices were of these sorts: with Cl pulled along the terrace; with Cl pulled off the terrace. 5 of the lowest paths were then tried in DFT. Each saddle has a negative curvature in DFT, and was followed down on both sides. A lower path, or another reaction altogether, may exist. Beside those counts, a second search from 69 new starts, with another learned potential, offered DFT two further paths. A further search with the first potential set a terrace's Cl down all around the group, and pulled it in from 8 places where it came to rest. That gave no path, or none that looked clearly better, for DFT to follow. The path from those searches leaves out a move of over 1 Å on the terrace. So a learned potential tried 265 hops, turns and uptakes, in search of a whole route, with any minima that the terrace's symmetry or an exchange of like atoms relates taken as one. DFT sized 3 routes, by a few steps of relaxation at new minima, and across the proposed modes of new saddles. The record gives the best that DFT then followed, with each saddle converged and followed down on both sides, and from intermediate 7 on it's the earlier path. Not every saddle's vibrations were calculated, and at those without, only a few directions were tested for a second negative curvature.", "zero_point_terms": "They are harmonic, from the vibrations of 9 atoms at and around the reacting bonds, with all the others held.", "warnings": "The optimiser's points go through the program's interface for dynamics, which can warn of a trajectory's energy whenever the search jumps to an unrelated structure. A real change of electronic state at a given structure shows against its single point, and is then listed as a doubt."}, "known_errors": ["This sort of step hasn't been checked against measurements. In a related check of 14 measured bonds of H, O, Cl and I atoms to metals, r²SCAN+rVV10 overbound by a mean 12% (28% in the four with a halogen), where RPBE erred by 5%.", "In 25 such steps whose site and path were searched again, from other seeds and harder, the barrier moved by a mean 0.09 eV (16%). It fell by 0.1 to 0.2 eV in four, and rose by 0.1 to 0.5 eV in six. ", "Energies are electronic ones, extrapolated to no smearing, with no zero-point, thermal or entropy terms and no spin–orbit coupling. They hold for this slab and coverage, and the slab's size wasn't varied for this case.", "The adatom stands for one that a step edge, an ion or earlier etching has supplied, and the cost of making it isn't included. Real metals often etch through a thicker reacted layer, or as dimers and trimers, which weren't calculated."], "doubts": ["Some of these results are doubtful; see the notes after them."], "reacting_bonds": {"mechanism_searched": "The adatom binds one more Cl, which may also stay bound to the terrace. The path ends at the adsorbed WO₂Cl₂, if that has a minimum, and the desorption is then given only as an energy.", "bonds_to_form": ["W65–Cl69"], "bonds_free_to_break_or_stay": ["W58–Cl69", "W62–Cl69", "W63–Cl69"]}, "outcome": "8 saddles were found on the path. The step's largest rise is from the surface before the step to the products apart. At the barrier's saddle another adsorbed Cl moves most. The new bond forms over another saddle than the barrier's, which r²SCAN+rVV10 puts at +0.57 eV from the surface before the step. At the path's end the new ligand is on 1 terrace atom.", "values": [{"quantity": "barrier", "definition": "The energy of saddle 4 less that of the surface before the step. It's the path's largest rise from a minimum to a later saddle. Each method takes its own largest such value, among the sound states that it calculated, so in RPBE it's from intermediate 7 to saddle 8.", "eV": {"r²SCAN+rVV10": 0.64, "rev-vdW-DF2": 0.55, "r²SCAN+rVV10 on a finer k-mesh": 0.63}}, {"quantity": "reverse barrier", "definition": "The energy of saddle 8 less that of the path's end. It's the largest such rise on the way back from the path's end, from a minimum that has the new bond, and before any clearly lower one that lacks it.", "eV": {"r²SCAN+rVV10": 0.08, "rev-vdW-DF2": 0.08, "RPBE": 0.05, "r²SCAN+rVV10 on a finer k-mesh": 0.08}, "agreement": "The slab's 2 methods with dispersion span 0.00 eV.", "zero_point_term_to_add_eV": {"r²SCAN+rVV10": -0.01}}, {"quantity": "largest rise", "definition": "Each method's own largest rise from one state to a later one, between the reactants and the products, among the states that it calculated. In r²SCAN+rVV10 it's from the surface before the step to the products apart.", "eV": {"r²SCAN+rVV10": 5.29, "rev-vdW-DF2": 4.69, "RPBE": 3.04, "r²SCAN+rVV10 on a finer k-mesh": 5.26}, "agreement": "The slab's 2 methods with dispersion span 0.60 eV, or 11% of r²SCAN+rVV10's value.", "zero_point_term_to_add_eV": {"r²SCAN+rVV10": 0.0}}, {"quantity": "reaction energy", "definition": "The energy of the products apart less that of the surface before the step. It's negative where the step releases energy. The surface after is the lowest of 3 relaxed forms.", "eV": {"r²SCAN+rVV10": 5.29, "rev-vdW-DF2": 4.68, "RPBE": 2.88, "r²SCAN+rVV10 on a finer k-mesh": 5.26}, "agreement": "The slab's 2 methods with dispersion agree on the sign, and span 0.61 eV, or 12% of r²SCAN+rVV10's value. RPBE, without dispersion, has the same sign as r²SCAN+rVV10.", "zero_point_term_to_add_eV": {"r²SCAN+rVV10": 0.0}}, {"quantity": "reaction energy before anything leaves", "definition": "The energy of the path's end less that of the surface before the step. The path's end may not be the adsorbed product's lowest form.", "eV": {"r²SCAN+rVV10": 0.5, "rev-vdW-DF2": 0.34, "r²SCAN+rVV10 on a finer k-mesh": 0.48}, "zero_point_term_to_add_eV": {"r²SCAN+rVV10": 0.02}}, {"quantity": "desorption energy of what leaves", "definition": "The energy of the products apart less that of the path's end. It includes the surface's relaxation afterwards, and no barrier to it was searched for. The path's end may not be the adsorbed product's lowest form.", "eV": {"r²SCAN+rVV10": 4.79, "rev-vdW-DF2": 4.34, "RPBE": 2.71, "r²SCAN+rVV10 on a finer k-mesh": 4.78}, "agreement": "The slab's 2 methods with dispersion agree on the sign, and span 0.45 eV, or 9% of r²SCAN+rVV10's value. RPBE, without dispersion, has the same sign as r²SCAN+rVV10.", "zero_point_term_to_add_eV": {"r²SCAN+rVV10": -0.02}}], "rate_constants": {"about": "log₁₀ of rates in s⁻¹ over one saddle at one site, by harmonic transition-state theory. Each takes its method's energies, and r²SCAN+rVV10's quantum vibrations of the atoms that the zero-point terms cover, with those under 50 cm⁻¹ raised to that. The spread is that of the methods with dispersion. It isn't the whole error, since tunnelling, other paths, anharmonic motion and the other atoms' entropy are left out. None is given where a barrier is too low for the theory, or from a molecule that the method binds by under 3kT. They haven't been checked against measurements, and aren't rates of growth or etching.", "tables": [{"of": "Backwards from the path's end over saddle 8.", "rates": [{"celsius": 25, "log10_per_second": {"r²SCAN+rVV10": 11.6, "rev-vdW-DF2": 11.6, "RPBE": null}, "spread_in_decades": 0.0}, {"celsius": 250, "log10_per_second": {"r²SCAN+rVV10": 12.1, "rev-vdW-DF2": 12.1, "RPBE": null}, "spread_in_decades": 0.0}]}]}, "notes": ["In the surface after the step the other adsorbed Cl atoms are in the lowest arrangement that was relaxed for this record, so the energies to the gas include their rearranging.", "A separate search found no form of the adsorbed product that kept just its ligands and the terrace.", "rev-vdW-DF2's values are less sure, since the program warned of saddle 2 (density in vacuum).", "RPBE's values are less sure, since the program warned of saddle 2 (density in vacuum)."], "states": {"about": "All of these are r²SCAN+rVV10's, unless a key names another method. An atom's number is its place in the cell, and a bonded neighbour is any atom within about 1.3 times the sum of the covalent radii, which at a saddle can be a mere contact. Energies count from the surface before the step, with any arriving gas far away. An imaginary wavenumber is from DFT's curvature along a direction that the optimiser's model gave, so its size is a lower limit. Where a molecule has no bound empty level, its LUMO is a state of its box. A d band's centre is taken from 10 eV below the Fermi level to 5 eV above. The dipole is the whole cell's, and is positive where its positive end is on top.", "in_order": [{"state": "the surface before the step", "is": "a minimum", "energy_eV": 0.0, "lengths_Å": {"W65–Cl69": 5.36, "W58–Cl69": 2.6, "W62–Cl69": 3.49, "W63–Cl69": 2.54}, "bonded_neighbours_Å": {"W58": "Cl69 2.60, Cl70 2.63, 10 W at 2.66 to 3.23", "W62": "O67 2.09, 11 W at 2.70 to 3.20", "W63": "Cl69 2.54, 10 W at 2.64 to 3.20", "W65": "O66 1.85, O67 1.91, Cl68 2.28, W61 2.50, W49 2.83, W50 2.85, W62 3.08", "Cl69": "W59 2.48, W63 2.54, W58 2.60"}, "bader_charges_e": {"W58": 0.21, "W62": 0.42, "W63": 0.12, "W65": 1.49, "Cl69": -0.63}, "work_function_eV": 4.76, "d_band_centres_from_the_fermi_level_eV": {"W58": -0.46, "W62": -0.5, "W63": -0.4, "W65": -0.52}, "dipole_e_Å": 0.2}, {"state": "the path's start", "is": "a minimum", "energy_eV": 0.0, "lengths_Å": {"W65–Cl69": 5.36, "W58–Cl69": 2.6, "W62–Cl69": 3.49, "W63–Cl69": 2.54}}, {"state": "saddle 1", "is": "a saddle", "energy_eV": 0.46, "lengths_Å": {"W65–Cl69": 5.23, "W58–Cl69": 2.6, "W62–Cl69": 3.42, "W63–Cl69": 2.53}, "angles_deg": {"W58–Cl69–W65": 71, "W62–Cl69–W65": 31, "W63–Cl69–W65": 78}, "imaginary_wavenumber_per_cm": 95, "bonded_neighbours_Å": {"W58": "Cl69 2.60, Cl70 2.63, 10 W at 2.66 to 3.22", "W62": "O67 1.93, 11 W at 2.73 to 3.28", "W63": "Cl69 2.53, 10 W at 2.65 to 3.21", "W65": "O67 1.91, O66 1.92, Cl68 2.30, W61 2.48, W49 2.85, W50 2.90, W62 2.90", "Cl69": "W59 2.48, W63 2.53, W58 2.60"}, "bader_charges_e": {"W58": 0.23, "W62": 0.61, "W63": 0.12, "W65": 1.42, "Cl69": -0.61}, "work_function_eV": 5.06, "dipole_e_Å": 0.01, "other_bonds_since_the_reactants": "W50–O67 parted"}, {"state": "intermediate 1", "is": "a minimum", "energy_eV": 0.43, "lengths_Å": {"W65–Cl69": 5.2, "W58–Cl69": 2.59, "W62–Cl69": 3.41, "W63–Cl69": 2.53}, "other_bonds_since_the_reactants": "W50–O67 parted"}, {"state": "saddle 2", "is": "a saddle", "energy_eV": 0.46, "lengths_Å": {"W65–Cl69": 5.19, "W58–Cl69": 2.59, "W62–Cl69": 3.41, "W63–Cl69": 2.53}, "angles_deg": {"W58–Cl69–W65": 73, "W62–Cl69–W65": 30, "W63–Cl69–W65": 75}, "imaginary_wavenumber_per_cm": 23, "bonded_neighbours_Å": {"W58": "Cl69 2.59, Cl70 2.62, 10 W at 2.67 to 3.22", "W62": "O67 1.89, 11 W at 2.72 to 3.31", "W63": "Cl69 2.53, 10 W at 2.65 to 3.22", "W65": "O67 1.94, O66 1.98, Cl68 2.33, W61 2.63, W50 2.64, W62 2.81, W49 2.82", "Cl69": "W59 2.47, W63 2.53, W58 2.59"}, "bader_charges_e": {"W58": 0.23, "W62": 0.67, "W63": 0.12, "W65": 1.3, "Cl69": -0.6}, "work_function_eV": 5.49, "dipole_e_Å": -0.26, "other_bonds_since_the_reactants": "W50–O67 parted"}, {"state": "intermediate 2", "is": "a minimum", "energy_eV": 0.42, "lengths_Å": {"W65–Cl69": 5.2, "W58–Cl69": 2.59, "W62–Cl69": 3.41, "W63–Cl69": 2.53}, "other_bonds_since_the_reactants": "W50–O67 parted"}, {"state": "saddle 3", "is": "a saddle", "energy_eV": 0.44, "lengths_Å": {"W65–Cl69": 5.23, "W58–Cl69": 2.59, "W62–Cl69": 3.43, "W63–Cl69": 2.54}, "angles_deg": {"W58–Cl69–W65": 77, "W62–Cl69–W65": 31, "W63–Cl69–W65": 72}, "imaginary_wavenumber_per_cm": 85, "bonded_neighbours_Å": {"W58": "Cl69 2.59, Cl70 2.63, 10 W at 2.67 to 3.22", "W62": "O67 1.93, 11 W at 2.72 to 3.29", "W63": "Cl69 2.54, 10 W at 2.65 to 3.22", "W65": "O67 1.91, O66 1.93, Cl68 2.30, W50 2.47, W49 2.84, W62 2.90, W61 2.92", "Cl69": "W59 2.48, W63 2.54, W58 2.59"}, "bader_charges_e": {"W58": 0.23, "W62": 0.61, "W63": 0.12, "W65": 1.42, "Cl69": -0.61}, "work_function_eV": 5.07, "dipole_e_Å": 0.0, "other_bonds_since_the_reactants": "W50–O67 parted"}, {"state": "intermediate 3", "is": "a minimum", "energy_eV": 0.06, "lengths_Å": {"W65–Cl69": 5.36, "W58–Cl69": 2.61, "W62–Cl69": 3.49, "W63–Cl69": 2.54}, "other_bonds_since_the_reactants": "W61–O67 formed, and W50–O67 parted"}, {"state": "saddle 4", "is": "a saddle", "energy_eV": 0.64, "lengths_Å": {"W65–Cl69": 5.42, "W58–Cl69": 2.62, "W62–Cl69": 3.52, "W63–Cl69": 2.54}, "angles_deg": {"W58–Cl69–W65": 76, "W62–Cl69–W65": 33, "W63–Cl69–W65": 71}, "imaginary_wavenumber_per_cm": 19, "bonded_neighbours_Å": {"W58": "Cl69 2.62, Cl70 2.62, 10 W at 2.72 to 3.19", "W62": "O67 2.10, 11 W at 2.68 to 3.23", "W63": "Cl69 2.54, 10 W at 2.63 to 3.18", "W65": "O66 1.85, O67 1.89, Cl68 2.28, W50 2.48, W49 2.85, W61 2.92, W62 3.10", "Cl69": "W59 2.48, W63 2.54, W58 2.62"}, "bader_charges_e": {"W58": 0.23, "W62": 0.41, "W63": 0.11, "W65": 1.52, "Cl69": -0.62}, "work_function_eV": 4.94, "dipole_e_Å": 0.09, "other_bonds_since_the_reactants": "W61–O67 formed, and W50–O67, W56–Cl71 and W57–Cl71 parted"}, {"state": "intermediate 4", "is": "a minimum", "energy_eV": 0.18, "lengths_Å": {"W65–Cl69": 5.4, "W58–Cl69": 2.62, "W62–Cl69": 3.52, "W63–Cl69": 2.53}, "other_bonds_since_the_reactants": "W61–O67, W61–Cl71 and W64–Cl71 formed, and W50–O67, W56–Cl71, W57–Cl71 and W61–W65 parted"}, {"state": "saddle 5", "is": "a saddle", "energy_eV": 0.35, "lengths_Å": {"W65–Cl69": 5.51, "W58–Cl69": 2.6, "W62–Cl69": 3.55, "W63–Cl69": 2.53}, "angles_deg": {"W58–Cl69–W65": 77, "W62–Cl69–W65": 35, "W63–Cl69–W65": 72}, "imaginary_wavenumber_per_cm": 107, "bonded_neighbours_Å": {"W58": "Cl69 2.60, Cl70 2.62, 10 W at 2.71 to 3.20", "W62": "11 W at 2.66 to 3.29", "W63": "Cl69 2.53, 10 W at 2.65 to 3.17", "W65": "O66 1.82, O67 1.84, Cl68 2.27, W50 2.51, W49 2.88, W61 2.98, W62 3.29", "Cl69": "W59 2.49, W63 2.53, W58 2.60"}, "bader_charges_e": {"W58": 0.21, "W62": 0.19, "W63": 0.15, "W65": 1.6, "Cl69": -0.62}, "work_function_eV": 4.75, "dipole_e_Å": 0.21, "other_bonds_since_the_reactants": "W61–O67 and W64–Cl71 formed, and W50–O67, W56–Cl71, W57–Cl71 and W62–O67 parted"}, {"state": "intermediate 5", "is": "a minimum", "energy_eV": 0.2, "lengths_Å": {"W65–Cl69": 5.43, "W58–Cl69": 2.53, "W62–Cl69": 3.43, "W63–Cl69": 2.54}, "other_bonds_since_the_reactants": "W59–Cl71, W61–O67 and W64–Cl71 formed, and W50–O67, W56–Cl71, W57–Cl71 and W62–O67 parted"}, {"state": "saddle 6", "is": "a saddle", "energy_eV": 0.37, "lengths_Å": {"W65–Cl69": 5.46, "W58–Cl69": 2.52, "W62–Cl69": 3.45, "W63–Cl69": 2.54}, "angles_deg": {"W58–Cl69–W65": 79, "W62–Cl69–W65": 38, "W63–Cl69–W65": 77}, "imaginary_wavenumber_per_cm": 106, "bonded_neighbours_Å": {"W58": "Cl69 2.52, Cl70 2.62, 10 W at 2.72 to 3.20", "W62": "10 W at 2.66 to 3.17", "W63": "Cl69 2.54, 10 W at 2.64 to 3.15", "W65": "O66 1.81, O67 1.84, Cl68 2.28, W50 2.59, W49 2.85, W61 2.85", "Cl69": "W58 2.52, W59 2.54, W63 2.54"}, "bader_charges_e": {"W58": 0.23, "W62": 0.1, "W63": 0.16, "W65": 1.58, "Cl69": -0.61}, "work_function_eV": 4.71, "dipole_e_Å": 0.24, "other_bonds_since_the_reactants": "W52–Cl72, W59–Cl71, W61–O67 and W64–Cl71 formed, and W50–O67, W56–Cl71, W57–Cl71 and W62–O67 parted"}, {"state": "intermediate 6", "is": "a minimum", "energy_eV": 0.21, "lengths_Å": {"W65–Cl69": 5.44, "W58–Cl69": 2.53, "W62–Cl69": 3.43, "W63–Cl69": 2.55}, "other_bonds_since_the_reactants": "W52–Cl72, W59–Cl71, W61–O67 and W64–Cl71 formed, and W50–O67, W55–Cl72, W56–Cl71, W57–Cl71 and W62–O67 parted"}, {"state": "saddle 7", "is": "a saddle", "energy_eV": 0.31, "lengths_Å": {"W65–Cl69": 4.9, "W58–Cl69": 2.54, "W62–Cl69": 3.01, "W63–Cl69": 2.51}, "angles_deg": {"W58–Cl69–W65": 92, "W62–Cl69–W65": 44, "W63–Cl69–W65": 90}, "imaginary_wavenumber_per_cm": 109, "bonded_neighbours_Å": {"W58": "Cl69 2.54, Cl70 2.61, 10 W at 2.73 to 3.18", "W62": "11 W at 2.68 to 3.42", "W63": "Cl69 2.51, 10 W at 2.66 to 3.18", "W65": "O66 1.81, O67 1.84, Cl68 2.27, W50 2.60, W49 2.85, W61 2.85, W62 3.42", "Cl69": "W63 2.51, W58 2.54, W59 2.94"}, "bader_charges_e": {"W58": 0.23, "W62": 0.12, "W63": 0.16, "W65": 1.57, "Cl69": -0.61}, "work_function_eV": 4.74, "dipole_e_Å": 0.21, "other_bonds_since_the_reactants": "W52–Cl72, W59–Cl71, W61–O67 and W64–Cl71 formed, and W50–O67, W55–Cl72, W56–Cl71, W57–Cl71 and W62–O67 parted"}, {"state": "intermediate 7", "is": "a minimum", "energy_eV": 0.08, "lengths_Å": {"W65–Cl69": 4.16, "W58–Cl69": 2.6, "W62–Cl69": 2.5, "W63–Cl69": 2.58}, "bonded_neighbours_Å": {"W58": "Cl69 2.60, Cl70 2.62, 10 W at 2.72 to 3.17", "W62": "Cl69 2.50, 11 W at 2.69 to 3.41", "W63": "Cl69 2.58, 10 W at 2.66 to 3.15", "W65": "O66 1.81, O67 1.84, Cl68 2.27, W50 2.60, W49 2.85, W61 2.86, W62 3.41", "Cl69": "W62 2.50, W63 2.58, W58 2.60"}, "bader_charges_e": {"W58": 0.24, "W62": 0.24, "W63": 0.18, "W65": 1.58, "Cl69": -0.62}, "work_function_eV": 4.74, "dipole_e_Å": 0.21, "other_bonds_since_the_reactants": "W52–Cl72, W59–Cl71, W61–O67 and W64–Cl71 formed, and W50–O67, W55–Cl72, W56–Cl71, W57–Cl71, W59–Cl69 and W62–O67 parted"}, {"state": "saddle 8", "is": "a saddle", "energy_eV": 0.57, "lengths_Å": {"W65–Cl69": 3.07, "W58–Cl69": 3.31, "W62–Cl69": 2.42, "W63–Cl69": 3.43}, "angles_deg": {"W58–Cl69–W65": 120, "W62–Cl69–W65": 73, "W63–Cl69–W65": 112}, "imaginary_wavenumber_per_cm": 91, "bonded_neighbours_Å": {"W58": "Cl70 2.60, 10 W at 2.70 to 3.18", "W62": "Cl69 2.42, 11 W at 2.70 to 3.31", "W63": "10 W at 2.64 to 3.15", "W65": "O66 1.82, O67 1.86, Cl68 2.28, W50 2.59, W61 2.85, W49 2.87, W62 3.31", "Cl69": "W62 2.42"}, "bader_charges_e": {"W62": 0.34, "W63": 0.08, "W65": 1.62, "Cl69": -0.61}, "work_function_eV": 5.04, "dipole_e_Å": 0.02, "other_bonds_since_the_reactants": "W52–Cl72, W59–Cl71, W61–O67 and W64–Cl71 formed, and W50–O67, W55–Cl72, W56–Cl71, W57–Cl71, W59–Cl69 and W62–O67 parted"}, {"state": "the path's end", "is": "a minimum", "energy_eV": 0.5, "lengths_Å": {"W65–Cl69": 2.6, "W58–Cl69": 3.71, "W62–Cl69": 2.47, "W63–Cl69": 3.69}, "bonded_neighbours_Å": {"W58": "Cl70 2.58, 10 W at 2.69 to 3.17", "W62": "Cl69 2.47, 11 W at 2.69 to 3.23", "W63": "10 W at 2.64 to 3.15", "W65": "O66 1.86, O67 1.89, Cl68 2.29, Cl69 2.60, W50 2.58, W61 2.85, W49 2.87, W62 3.23", "Cl69": "W62 2.47, W65 2.60"}, "bader_charges_e": {"W58": 0.14, "W62": 0.33, "W63": 0.06, "W65": 1.62, "Cl69": -0.61}, "work_function_eV": 5.13, "dipole_e_Å": -0.03, "other_bonds_since_the_reactants": "W52–Cl72, W59–Cl71, W61–O67 and W64–Cl71 formed, and W50–O67, W55–Cl72, W56–Cl71, W57–Cl71, W59–Cl69 and W62–O67 parted"}, {"state": "the surface after the step", "is": "a minimum", "bonded_neighbours_Å": {"W58": "10 W at 2.66 to 3.20", "W62": "10 W at 2.66 to 3.17", "W63": "10 W at 2.67 to 3.15"}, "bader_charges_e": {"W58": -0.05, "W62": -0.03, "W63": -0.05}, "work_function_eV": 4.6, "dipole_e_Å": 0.3}, {"state": "the leaving gas", "is": "a molecule of WO₂Cl₂", "lengths_Å": {"W65–Cl69": 2.24}, "bonded_neighbours_Å": {"W65": "O67 1.70, O66 1.70, Cl69 2.24, Cl68 2.24", "Cl69": "W65 2.24"}, "bader_charges_e": {"W65": 2.65, "Cl69": -0.49}, "homo_lumo_gap_eV": {"r²SCAN+rVV10": 4.45}}]}, "structures": {"about": "Positions in Å of the reacting groups and the atoms that hold them, with the vacuum along +z. The minima and saddles are r²SCAN+rVV10's. The slab is periodic in its plane, so two bonded atoms may be printed a cell apart.", "the path's start": "W49 3.66 5.13 12.84; W50 2.79 7.76 12.63; W58 -2.64 7.69 12.73; W59 -3.70 10.38 12.66; W61 0.88 5.12 12.61; W62 0.06 7.72 12.76; W63 -0.87 10.35 12.65; W65 1.79 6.11 14.72; O66 3.45 5.31 14.80; O67 1.37 7.93 14.37; Cl68 0.51 5.47 16.51; Cl69 -2.34 9.52 14.55", "saddle 1": "W49 3.64 5.15 12.92; W50 2.78 7.79 12.60; W58 -2.67 7.68 12.73; W59 -3.70 10.37 12.66; W61 0.88 5.12 12.60; W62 0.06 7.71 12.88; W63 -0.86 10.34 12.65; W65 1.67 6.15 14.71; O66 3.44 5.42 14.79; O67 0.52 7.67 14.75; Cl68 0.87 5.14 16.63; Cl69 -2.33 9.52 14.54", "saddle 2": "W49 3.63 5.14 12.96; W50 2.76 7.78 12.60; W58 -2.70 7.68 12.73; W59 -3.70 10.38 12.65; W61 0.90 5.13 12.61; W62 0.04 7.70 12.92; W63 -0.87 10.33 12.66; W65 1.83 6.45 14.69; O66 3.48 5.36 14.80; O67 0.26 7.58 14.79; Cl68 1.83 6.41 17.03; Cl69 -2.36 9.51 14.54", "saddle 3": "W49 3.62 5.13 12.94; W50 2.76 7.80 12.59; W58 -2.71 7.67 12.73; W59 -3.70 10.38 12.66; W61 0.89 5.11 12.61; W62 0.04 7.67 12.89; W63 -0.87 10.31 12.66; W65 2.10 6.74 14.71; O66 3.44 5.35 14.81; O67 0.26 7.26 14.76; Cl68 2.81 7.88 16.58; Cl69 -2.35 9.49 14.54", "saddle 4": "W49 3.66 5.12 12.84; W50 2.77 7.80 12.60; W58 -2.70 7.70 12.72; W59 -3.71 10.37 12.63; W61 0.91 5.14 12.62; W62 0.02 7.66 12.78; W63 -0.86 10.29 12.66; W65 2.21 6.67 14.74; O66 3.52 5.36 14.80; O67 0.37 6.41 14.43; Cl68 2.51 8.11 16.47; Cl69 -2.38 9.54 14.55", "saddle 5": "W49 3.68 5.13 12.78; W50 2.78 7.79 12.62; W58 -2.68 7.70 12.73; W59 -3.72 10.34 12.62; W61 0.87 5.18 12.67; W62 0.03 7.70 12.69; W63 -0.87 10.29 12.66; W65 2.32 6.66 14.81; O66 3.48 5.26 14.81; O67 0.62 5.99 14.61; Cl68 2.67 8.21 16.43; Cl69 -2.37 9.54 14.55", "saddle 6": "W49 3.73 5.12 12.75; W50 2.75 7.73 12.68; W58 -2.66 7.71 12.73; W59 -3.69 10.36 12.73; W61 0.88 5.16 12.76; W62 0.05 7.72 12.61; W63 -0.86 10.27 12.64; W65 2.32 6.42 14.86; O66 3.70 5.25 14.80; O67 0.89 5.28 14.76; Cl68 2.33 7.99 16.51; Cl69 -2.25 9.38 14.57", "saddle 7": "W49 3.72 5.14 12.75; W50 2.75 7.76 12.68; W58 -2.69 7.70 12.70; W59 -3.65 10.34 12.70; W61 0.87 5.15 12.76; W62 0.04 7.74 12.66; W63 -0.86 10.30 12.60; W65 2.30 6.43 14.87; O66 3.68 5.27 14.80; O67 0.87 5.28 14.76; Cl68 2.30 7.99 16.52; Cl69 -1.78 9.12 14.61", "saddle 8": "W49 3.70 5.16 12.78; W50 2.75 7.77 12.65; W58 -2.70 7.75 12.68; W59 -3.62 10.32 12.66; W61 0.86 5.14 12.75; W62 0.02 7.75 12.73; W63 -0.88 10.29 12.59; W65 2.23 6.50 14.85; O66 3.61 5.33 14.80; O67 0.89 5.21 14.71; Cl68 2.76 7.96 16.51; Cl69 -0.45 7.98 15.09", "the path's end": "W49 3.71 5.16 12.83; W50 2.76 7.77 12.63; W58 -2.70 7.74 12.66; W59 -3.62 10.32 12.66; W61 0.87 5.12 12.74; W62 0.01 7.75 12.77; W63 -0.88 10.28 12.60; W65 2.19 6.56 14.83; O66 3.58 5.33 14.79; O67 0.93 5.15 14.67; Cl68 3.07 7.91 16.46; Cl69 -0.04 7.84 15.24"}, "notes_on_the_results": {"doubts": ["By intermediate 7, W55–Cl72 parted too. The equation doesn't show that, and the energies include it.", "At saddle 4 none of the step's own bonds is clearly forming or breaking: each is either well beyond a bond's length or little changed by the unstable mode, in which Cl71 moves most. So it's either a very loose saddle or that of another motion on the way, such as a group's turning. Values that rest on it are this path's, and a better path may lie lower."]}, "run_times": ["search for an adatom's site with the learned potential PET-MAD and D3(BJ), 2 runs (72 atoms): 506 to 536 s each on 16 vCPUs (AMD EPYC).", "r²SCAN+rVV10 relaxation, with the learned potential PET-MAD choosing the steps, 17 runs (67 to 72 atoms): 149 to 948 s each on 16 vCPUs (AMD EPYC, AMD EPYC 9755, Intel Xeon).", "r²SCAN+rVV10 single point, with a search for lower electronic states, 31 runs (67 to 72 atoms): 488 to 1,586 s each on 16 vCPUs (AMD EPYC, AMD EPYC 9755, Intel Xeon, Intel Xeon 6975P-C).", "r²SCAN+rVV10 relaxations of a molecule in the DFT code, from several shapes and spins (5 atoms): 191 s on 8 vCPUs (AMD EPYC).", "starts for a second search with the learned potential PET-MAD and D3(BJ), 2 runs (72 atoms): 170 to 200 s each on 8 vCPUs (AMD EPYC).", "searches for saddles and their ends with a learned potential, and not DFT, 7 runs (72 atoms): 34 to 196 s each on one shared H100.", "single points on a second search's paths with the learned potential PET-MAD and D3(BJ), 2 runs (72 atoms): 49 to 69 s each on 4 vCPUs (AMD EPYC, Intel Xeon).", "search for the step's paths with the learned potential PET-MAD and D3(BJ), 2 runs (72 atoms): 1,503 to 2,086 s each on 16 vCPUs (AMD EPYC, Intel Xeon).", "r²SCAN+rVV10 search for saddles and their ends in the DFT code, with the learned potential PET-MAD choosing the steps, 2 runs (72 atoms): 3,703 to 19,850 s each on 16 vCPUs (AMD EPYC, AMD EPYC 9755).", "relaxations with the learned potential PET-MAD and D3(BJ) (67 atoms): 184 s on 8 vCPUs (Intel Xeon).", "r²SCAN+rVV10 relaxation of a molecule in the DFT code, with the learned potential PET-MAD choosing the steps, 2 runs (5 atoms): 25 to 26 s each on 8 vCPUs (AMD EPYC).", "r²SCAN+rVV10 single point of a molecule in the DFT code, with a search for lower electronic states, 3 runs (5 atoms): 40 to 46 s each on 8 vCPUs (AMD EPYC, Intel Xeon).", "rev-vdW-DF2 single point of a molecule in the DFT code, with a search for lower electronic states (5 atoms): 25 s on 8 vCPUs (Intel Xeon).", "RPBE single point of a molecule in the DFT code, with a search for lower electronic states (5 atoms): 13 s on 8 vCPUs (Intel Xeon).", "rev-vdW-DF2 single point, with a search for lower electronic states, 2 runs (72 atoms): 539 to 611 s each on 16 vCPUs (AMD EPYC 9755).", "RPBE single point, with a search for lower electronic states, 2 runs (72 atoms): 513 to 621 s each on 16 vCPUs (AMD EPYC 9755).", "r²SCAN+rVV10 single point, with a search for lower electronic states, 2 runs (72 atoms): 1,023 to 1,281 s each on 32 vCPUs (AMD EPYC 9755, Intel Xeon 6975P-C).", "rev-vdW-DF2 single points on 3 structures in the DFT code, with a search for lower electronic states (72 atoms): 1,045 s on 16 vCPUs (AMD EPYC).", "RPBE single points on 3 structures in the DFT code, with a search for lower electronic states (72 atoms): 880 s on 16 vCPUs (AMD EPYC).", "r²SCAN+rVV10 single points on 3 structures in the DFT code, with a search for lower electronic states (72 atoms): 3,297 s on 32 vCPUs (Intel Xeon).", "r²SCAN+rVV10 force constants by finite differences in the DFT code, 6 runs (67 to 72 atoms): 891 to 3,899 s each on 16 vCPUs (AMD EPYC, AMD EPYC 9755, Intel Xeon, Intel Xeon 6975P-C).", "r²SCAN+rVV10 force constants by finite differences in the DFT code (5 atoms): 126 s on 8 vCPUs (Intel Xeon).", "search for paths from an adatom's other sides with the learned potential PET-MAD and D3(BJ) (72 atoms): 1,211 s on 16 vCPUs (AMD EPYC).", "relaxations with a learned potential, and not DFT (72 atoms): 1 s on one shared H100.", "r²SCAN+rVV10 rough relaxation of a proposed saddle across its mode in the DFT code, with the learned potential PET-MAD choosing the steps, 13 runs (72 atoms): 146 to 372 s each on 16 vCPUs (AMD EPYC 9755).", "r²SCAN+rVV10 rough relaxation of a proposed minimum in the DFT code, with the learned potential PET-MAD choosing the steps, 10 runs (72 atoms): 166 to 380 s each on 16 vCPUs (AMD EPYC 9755).", "rev-vdW-DF2 single points on 8 structures in the DFT code, with a search for lower electronic states (72 atoms): 3,497 s on 16 vCPUs (Intel Xeon 6975P-C).", "RPBE single points on 8 structures in the DFT code, with a search for lower electronic states (72 atoms): 4,422 s on 16 vCPUs (AMD EPYC 9755).", "r²SCAN+rVV10 single points on 8 structures in the DFT code, with a search for lower electronic states (72 atoms): 4,568 s on 32 vCPUs (AMD EPYC)."]}